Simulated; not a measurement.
{"formula": "Sr3Ti2O5F4", "space_group": "I4/mmm", "property": "effective masses", "method": {"name": "r²SCAN without spin–orbit coupling or phonons, as the bare bands' conductivity masses, averaged over each edge's carriers at 300 K", "program": "The DFT code and BoltzTraP2 26.3.1", "known_error": "In our tests against HSE06 with spin–orbit coupling, r²SCAN's mean masses were 8% off for the electrons of 12 semiconductors and 13% off for the holes of nine, which were mostly too light."}, "notes": ["A carrier's mass is the harmonic mean over directions.", "The distance to the next band is the least at one k-point, among the states within 0.1 eV of the edge.", "Values are capped at 50 mₑ. A heavier mass is only rough, and the interpolation's noise can make it far too light.", "Coordinates of k are in the reciprocal axes of the conventional cell.", "The remaining notes are on the crystal's structure and ground state.", "The gap in r²SCAN is typically 20 to 30% too narrow, by our tests."], "values": {"electron_mass_mₑ": 0.65, "electron_masses_by_direction_mₑ": {"in the ab plane": 0.44, "along c": "over 50"}, "electron_density_of_states_mass_mₑ": 1.4, "effective_density_of_conduction_states_at_300_K_per_cm3": 4.1e+19, "conduction_bottom_at": "Γ", "distance_to_the_next_conduction_band_eV": 0.04, "hole_mass_mₑ": 1.5, "hole_masses_by_direction_mₑ": {"in the ab plane": 0.97, "along c": "over 50"}, "hole_density_of_states_mass_mₑ": 2.6, "effective_density_of_valence_states_at_300_K_per_cm3": 1.1e+20, "valence_top_at": "zone-boundary point k = (0.5, 0.5, 0.5)", "distance_to_the_next_valence_band_eV": 0.02}, "structure": {"cell": {"a": 3.889, "c": 23.201}, "sites": [["Sr", "2a", 0, 0, 0], ["Sr", "4e", 0, 0, 0.186], ["Ti", "4e", 0, 0, 0.4174], ["O", "2b", 0, 0, 0.5], ["O", "8g", 0, 0.5, 0.0846], ["F", "4d", 0, 0.5, 0.25], ["F", "4e", 0, 0, 0.3329]], "relaxed_in": "r²SCAN", "starting_structure": "a calculated one from the Open Quantum Materials Database"}, "ground_state": {"method": "r²SCAN", "program": "dft", "energy_above_hull_meV_per_atom": 53, "magnetic_order": "none"}, "notes_on_the_results": {"notes": ["Electrons, whose edge lies at Γ: 0.44 mₑ in the ab plane and 2500 along c, with a harmonic mean of 0.65. Their density-of-states mass, with all bands and valleys, is 1.38 mₑ. At the edge's own wavevector, the next band lies 0.09 eV higher. Among the states within 0.1 eV of the edge, that vertical distance falls to about 0.04 eV.", "Holes, whose edge lies at the zone-boundary point k = (0.5, 0.5, 0.5): 0.97 mₑ in the ab plane and over 16000 along c, with a harmonic mean of 1.45. Their density-of-states mass, with all bands and valleys, is 2.60 mₑ. At the edge's own wavevector, the next band lies 0.04 eV lower. Among the states within 0.1 eV of the edge, that vertical distance falls to about 0.02 eV."]}, "run_times": {"this_property": ["r²SCAN single point with band energies, 2 runs (14 atoms, 49 k-points): 3 s (bands at 2 k-points) and 6 s (bands at 40 k-points) on 4 vCPUs (AMD EPYC).", "r²SCAN single point with band energies, 5 runs (14 atoms, 49 k-points): from 7 s (bands at 187 k-points) to 18 s (bands at 246 k-points) on 16 vCPUs, summing to 56 s.", "BoltzTraP2, band interpolation and Boltzmann transport (14 atoms, 6 bands, 685 irreducible k-points): 14 s on 4 vCPUs (AMD EPYC).", "Together these used 16 vCPU-minutes."]}}